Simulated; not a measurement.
{"formula": "MgCdP2O7", "space_group": "C2", "property": "spin–orbit splittings at the band edges", "method": {"name": "r²SCAN with spin–orbit coupling", "program": "dft", "known_error": "In our tests on 11 semiconductors with no atom heavier than tellurium, r²SCAN's split-off energies were typically 5% under the measured ones (in Carrier and Wei, arXiv:cond-mat/0403409), while its gaps are usually too narrow, and its spin splittings have had only one test against measurement (Sakano et al., arXiv:1205.3005)."}, "notes": ["The bands, and so the gap, were made self-consistent with spin–orbit coupling, with no atom moved.", "Coordinates of k are in the reciprocal axes of the conventional cell.", "The remaining notes are on the crystal's structure and ground state.", "The gap in r²SCAN is typically 20 to 30% too narrow, by our tests."], "structure": {"cell": {"a": 6.637, "b": 8.513, "c": 4.538, "beta": 101.86}, "sites": [["Mg", "2a", 0, 0, 0], ["Cd", "2a", 0, 0.615, 0], ["P", "4c", 0.2127, 0.3222, 0.4118], ["O", "2b", 0, 0.3747, 0.5], ["O", "4c", 0.1327, 0.8173, 0.2908], ["O", "4c", 0.1886, 0.1672, 0.2457], ["O", "4c", 0.2464, 0.9594, 0.7858]], "relaxed_in": "r²SCAN", "starting_structure": "a guess, made by putting other elements into another crystal's structure, and relaxing or resizing it with learned potentials"}, "values": {"r²SCAN_gap_without_the_coupling_eV": 4.57, "r²SCAN_gap_with_the_coupling_eV": 4.57, "valence_top_at": "zone-boundary point k = (0, 0, 0.5)", "conduction_bottom_at": "Γ", "valence_spin_splitting_meV": 0, "valence_spin_splitting_coefficient_α_eV_Å": "under 0.05", "conduction_spin_splitting_meV": 0, "conduction_spin_splitting_coefficient_α_eV_Å": "under 0.05"}, "ground_state": {"method": "r²SCAN", "program": "dft", "energy_above_hull_meV_per_atom": 0, "magnetic_order": "none"}, "notes_on_the_results": {"notes": ["Without the coupling, neither edge is a threefold level that lies clear of the other bands, so no split-off energy is given.", "Spins at the valence edge: the band's two branches lie within 1 meV of each other. Near the zone-boundary point k = (0, 0, 0.5) they have no splitting that is linear in k, or one with a coefficient under 0.05 eV Å. The fit gives about 0.024, which is too small to be resolved here.", "Spins at the conduction edge: the band's two branches lie within 1 meV of each other. Near Γ they have no splitting that is linear in k, or one with a coefficient under 0.05 eV Å. The fit gives about 0.005, which is too small to be resolved here."]}, "run_times": {"this_property": ["r²SCAN+SOC single point with band energies (11 atoms, 80 k-points, with a search for the band edges over many further k-points): 21 s on 16 vCPUs (Intel Xeon)."]}}